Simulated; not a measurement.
{"formula": "Ag2SO3", "space_group": "P2_1/c", "property": "relaxed structure and formation energy", "method": {"name": "r²SCAN", "program": "dft", "known_error": "On oxides and halides in our tests, it missed measured formation enthalpies by 0.07 eV per atom and volumes by 1% on average. Its competing phases and elements may have used one too. Put on one zero, their energies agreed within 0.13 meV per atom in nine of ten, but about one magnetic run in fifty ended in another state."}, "notes": ["A learned potential took the relaxation's first steps, and DFT finished it. No distortion of lower symmetry was looked for, except any that an order of spins or orbitals brings, so the crystal may be unstable against one.", "The hull is built from a list of measured and predicted phases of these elements, in the same method. Most of those were relaxed by a learned potential and then loosely by DFT, which in a few left the potential's cell as it was.", "In our tests the cohesive energies of 22 transition metals missed by 0.4 eV per atom on average, and a compound carries its elements' errors in proportion.", "A label such as Ag1 counts that element's sites, in the structure's order.", "The formation energy is relative to fcc Ag, orthorhombic S₈ and O₂ molecules.", "Our list of phases has no other structure of this formula, so none was compared.", "r²SCAN puts Cu's and Ag's filled d levels too high, so such a compound's gap is typically 0.8 to 1.5 eV too narrow, and can close."], "structure": {"cell": {"a": 4.603, "b": 8.01, "c": 10.276, "beta": 111.88}, "sites": [["Ag", "4e", 0.069, 0.0217, 0.2027], ["Ag", "4e", 0.3652, 0.1129, 0.5641], ["S", "4e", 0.313, 0.7076, 0.6201], ["O", "4e", 0.1644, 0.6238, 0.1281], ["O", "4e", 0.3086, 0.6944, 0.4721], ["O", "4e", 0.3462, 0.2196, 0.784]], "relaxed_in": "r²SCAN", "before_relaxation": {"source": "a measured one from the Crystallography Open Database", "space_group": "P2_1/c", "cell": {"a": 4.651, "b": 7.891, "c": 10.258, "beta": 110.53}, "sites": [["Ag", "4e", 0.0448, 0.02, 0.1962], ["Ag", "4e", 0.3465, 0.123, 0.5599], ["S", "4e", 0.3112, 0.71, 0.6218], ["O", "4e", 0.1685, 0.62, 0.1301], ["O", "4e", 0.2966, 0.708, 0.4703], ["O", "4e", 0.3554, 0.2266, 0.7888]]}}, "values": {"formation_energy_eV_per_atom": -0.794, "energy_above_hull_meV_per_atom": 97, "cohesive_energy_eV_per_atom": 3.66, "band_gap_eV": 2.54, "gap_is_direct": false, "least_direct_gap_eV": 2.57, "density_g_per_cm3": 5.59, "volume_Å3_per_atom": 14.65, "magnetic_order": "none", "dimensions_of_bonding": 3, "is_polar": false, "nearest_neighbours_Å": {"S–O": 1.51, "Ag–O": 2.28}, "neighbours": {"Ag1": "4 O at 2.41 to 2.76 Å, 1 S at 2.46 Å and 1 Ag at 3.01 Å [2 more O at 3.27 to 3.35 Å]", "Ag2": "4 O at 2.28 to 2.50 Å and 2 Ag at 2.79 and 3.01 Å [AgO₄, with angles of 82 to 164°]", "S": "3 O (1 at 1.51, 1 at 1.52 and 1 at 1.53 Å) and 1 Ag at 2.46 Å", "O1": "1 S at 1.53 Å and 3 Ag (1 at 2.31 and 2 at 2.50 Å)", "O2": "1 S at 1.52 Å and 2 Ag at 2.28 and 2.42 Å", "O3": "1 S at 1.51 Å and 3 Ag (1 at 2.41, 1 at 2.45 and 1 at 2.76 Å)"}, "lowest_mixture_of_other_formulas": [{"formula": "Ag3SO4", "space_group": "Fm-3m", "share_of_atoms": 0.741, "formation_energy_eV_per_atom": -0.901, "structure_is_from": "our own calculations"}, {"formula": "Ag2S2O7", "space_group": "P-1", "share_of_atoms": 0.204, "formation_energy_eV_per_atom": -1.082, "structure_is_from": "the Materials Project"}, {"formula": "AgS2", "space_group": "Pa-3", "share_of_atoms": 0.056, "formation_energy_eV_per_atom": -0.08, "structure_is_by_analogy": true}], "energy_above_that_mixture_meV_per_atom": 97}, "measured": ["Measured at an unlisted temperature: a = 4.651 Å, b = 7.891 Å, c = 10.258 Å and β = 110.53° (Acta Chemica Scandinavica, 1969; COD 1509693). The relaxed volume is 0.3% smaller. In the measured cell, the relaxed fractional coordinates put every atom within 0.12 Å of its measured place.", "The measured enthalpy of formation is −0.848 eV per atom, taken here to be of the form with space group P2_1/c (quoted from Dean, Lange's Handbook of Chemistry, 1979).", "A measured enthalpy of formation is usually for about 298 K, and from the elements in their standard states. It includes zero-point motion and the heat that the compound and its elements take up from 0 K, which a calculated formation energy leaves out.", "Measured: density 5.4 g/cm³.", "Measured: formation enthalpy -117.3 kcal/mol (298 K).", "Measured: formation enthalpy -490.8 kJ/mol, or -0.8478 eV/atom (compiled table of standard values).", "Measured: optical gap 3.31 eV (powder, UV-vis diffuse reflectance).", "Measured: volume 14.69 Å³/atom (diffraction)."], "notes_on_the_results": {"notes": ["Through its 4 O, Ag1 shares an edge with 1 Ag, and corners with 5 Ag (Ag–O–Ag 90 to 127°) and 4 S. Through its 4 O, Ag2 shares edges with 2 Ag, and corners with 3 Ag (Ag–O–Ag 90 to 127°) and 4 S. Through its 3 O, S shares corners with 8 Ag.", "The relaxed crystal is itself among the listed phases, one from the Materials Project, and the Materials Project or the COD lists a sample in its space group.", "No moments survive from a start with parallel spins.", "The band gap is indirect, from a point near k = (0.21, 0, −0.17) to a point near k = (0.19, 0.09, 0.02). At their nearest, the two edges' k-points lie 0.14 Å⁻¹ apart. The least direct gap lies at a point near k = (0.18, 0, −0.08). Here k is in the reciprocal axes of the conventional cell."]}, "run_times": {"relaxation_and_ground_state": ["r²SCAN single point, 2 runs (24 atoms): 23 s (108 k-points) and 24 s (36 k-points, spin-polarised) on 4 vCPUs.", "r²SCAN relaxation (24 atoms, 36 k-points, 7 steps): 61 s on 4 vCPUs (Intel Xeon Platinum 8259CL).", "r²SCAN single point with band energies, 2 runs (24 atoms, 36 k-points): 22 s (bands at 33 k-points) and 29 s (bands at 78 k-points) on 4 vCPUs.", "r²SCAN single point with band energies (24 atoms, 36 k-points, bands at 26 k-points): 9 s on 16 vCPUs (AMD EPYC).", "Together these used 13 vCPU-minutes."]}}